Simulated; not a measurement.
{"formula": "Co20Al3B6", "space_group": "Fm-3m", "property": "magnetocrystalline anisotropy and orbital moments", "method": {"name": "r²SCAN with spin–orbit coupling, by second variation with a local stand-in for r²SCAN's exchange–correlation kernel in the spins' response", "program": "dft", "known_error": "We haven't tested its orbital moments against measurements."}, "notes": ["Orbital moments are means over a site's atoms, within atomic spheres, in second variation, and positive where parallel to the atom's spin.", "The finest k-mesh has 125 points, with 157 empty bands and a smearing of 0.1 eV.", "An element's sites are numbered as they come in the structure.", "The remaining notes are on the crystal's structure and ground state.", "r²SCAN puts the magnetic metals Cr, Fe and Co too low in energy beside many of their compounds, so one that has been made can seem unstable, most of all where that element is among its competing phases.", "r²SCAN can give a metal moments that are too large, or that the real one lacks, and can choose the wrong order."], "values": {"anisotropy_constant_MJ_per_m3": null, "spin_magnetisation_T": 0.97, "orbital_moments_μB": {"spins along a": {"Co1": 0.041, "Co2": 0.059}}}, "measured": ["Measured: saturation moment per atom 0.462 μB (tau (Cr23C6 type), per Co atom, extrapolated to 0 K and infinite field).", "Measured: saturation moment per atom 0.41 μB (Cr23C6 type)."], "structure": {"cell": {"a": 10.399}, "sites": [["Co", "32f", 0.3825, 0.3825, 0.3825], ["Co", "48h", 0, 0.172, 0.172], ["Al", "4a", 0, 0, 0], ["Al", "8c", 0.25, 0.25, 0.25], ["B", "24e", 0.2758, 0, 0]], "relaxed_in": "r²SCAN", "starting_structure": "a calculated one from the Materials Project"}, "ground_state": {"method": "r²SCAN", "program": "dft", "energy_above_hull_meV_per_atom": 34, "magnetic_order": "ferromagnetic"}, "notes_on_the_results": {"notes": ["Spin–orbit coupling is added to the collinear state by second variation. In r²SCAN the spin moments within atomic spheres are Co1 0.95, Co2 1.52, Al1 −0.10, Al2 −0.06, B −0.10 μB.", "The crystal and its order are cubic, so to second order in the coupling no direction is favoured. The fourth-order constant that is left isn't calculated. In a metal it is usually some hundredths of a MJ/m³, but can be much more where an atom has a large orbital moment."]}, "run_times": {"this_property": ["r²SCAN single point with force-theorem magnetic anisotropy (29 atoms, 5×5×5 k-mesh, spin-polarised): 68 s on 16 vCPUs (AMD EPYC)."]}}